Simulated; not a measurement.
{"formula": "RhBi", "space_group": "P6_3/mmc", "property": "electron–phonon coupling and superconductivity", "method": {"name": "Harmonic phonons and their coupling to the electrons by linear response in PBEsol, with spin–orbit coupling, and then the isotropic Eliashberg equations, with an assumed μ* of 0.13, the conventional value (arXiv:cond-mat/9604124), which we take at the phonons' root mean square energy", "program": "dft", "known_error": "In our tests on 11 heavy superconductors it gave 0.4 to 3.4 times the measured transition temperatures, and typically 0.8 times."}, "notes": ["The mesh of phonons stands for a supercell 16 Å wide. The electrons' smearing of 0.4 eV, with which the phonons were calculated, can hide a weak charge-density wave. For the sums over the Fermi surface, the phonons and their coupling were interpolated onto a much denser mesh.", "Our own script gets the gap at 0 K, which is Δ and not 2Δ, from the isotropic transition by Mitrović's fit, the coherence length from that gap, and the penetration depth from λ and the plasma energy, as means over directions for a crystal without defects.", "It's in PBEsol since the DFT code's linear response in r²SCAN doesn't take spin–orbit coupling."], "caution": "Some of these results are doubtful; see the notes after them.", "values": {"electron_phonon_coupling_lambda": 0.9, "lambda_by_the_element_that_moves": {"Rh": 0.41, "Bi": 0.48}, "three_lowest_branches_share_of_lambda_percent": 56, "most_strongly_coupled_share_of_the_zone_that_gives_half_of_lambda_percent": 38, "superconducting_temperature_K": 4.3, "superconducting_temperature_at_other_mu_star_K": {"0.10": 5.4, "0.16": 3.4}, "superconducting_temperature_anisotropic_K": 4.9, "superconducting_temperature_by_mcmillans_formula_K": 4.7, "superconducting_temperature_by_allen_and_dynes_formula_K": 4.9, "superconducting_gap_meV": 0.7, "gap_spread_percent": 52, "london_penetration_depth_nm": 48, "coherence_length_nm": 97, "sommerfeld_coefficient_with_phonon_enhancement_mJ_per_K2_per_mol_of_formula_units": 6.1, "states_of_both_spins_at_fermi_level_per_eV_per_atom": 0.68, "plasma_energy_eV": 5.7, "root_mean_square_fermi_speed_1e6_m_per_s": 0.61, "coupling_weighted_logarithmic_mean_phonon_energy_meV": 8.3, "coupling_weighted_root_mean_square_phonon_energy_meV": 12, "lambda_times_mean_square_phonon_energy_meV2": 120, "phonon_energy_below_which_half_of_lambda_lies_meV": 8.1, "highest_phonon_energy_meV": 26}, "measured": ["Measured: superconducting temperature 2.06 K (B8_1).", "Measured: superconducting temperature 2 K (NiAs type)."], "structure": {"cell": {"a": 4.13, "c": 5.691}, "sites": [["Rh", "2a", 0, 0, 0], ["Bi", "2c", "1/3", "2/3", 0.25]], "relaxed_in": "r²SCAN", "starting_structure": "a measured one from the Crystallography Open Database"}, "ground_state": {"method": "r²SCAN", "program": "dft", "energy_above_hull_meV_per_atom": 0, "magnetic_order": "none"}, "notes_on_the_results": {"notes": ["A separate calculation in r²SCAN, without spin–orbit coupling, found an imaginary harmonic phonon, of 1.0i meV. That instability is slight enough to be an error of the meshes or the functional, but it makes these values less sure.", "The values aren't for the structure given, but for the one to which it relaxes again in PBEsol without spin–orbit coupling, where its volume is 1.9% smaller.", "The density of states is averaged over much less than 0.1 eV, and a mean over that range differs from it.", "The anisotropic transition temperature is from equations that let the gap vary over the Fermi surface, and follow the density of states away from the Fermi level. At a quarter of that temperature, the middle 90% of the states at the Fermi level have gaps of 0.62 to 1.01 meV, a spread of 52% of their mean.", "With an eighth of the points on the mesh for the Fermi surface, λ comes out 4% higher, and the transition 0.2 K higher. The full mesh's density of states is within 3% of the converged one. There were 2 runs, in which the phonons' mesh, the k-points and the Fermi surface's mesh stood for supercells of the following widths. At 11, 34 and 90 Å, some phonons came out imaginary between the calculated wavevectors, and λ was 0.90. The run at 16, 33 and 99 Å gave this result. Since another run had very soft or imaginary phonons, the crystal may be nearly unstable, and the result is rougher than usual. At q = (0.5, 0, 0.5) in the reciprocal axes of the cell that is given, where a distortion would double the primitive cell, the phonons are merely interpolated, so an instability there could be missed."]}, "run_times": {"this_property": ["PBEsol single point (4 atoms, 144 k-points): 5 s on 4 vCPUs (AMD EPYC).", "PBEsol relaxation, 2 runs (4 atoms): 9 s (567 k-points, 5 steps) and 20 s (3,072 k-points, 4 steps) on 4 vCPUs (AMD EPYC).", "PBEsol+SOC DFPT electron–phonon coupling with its ground state, Boltzmann resistivity and Eliashberg equations, 2 runs (4 atoms): 42 min (486 k-points, 18-point q-mesh, 9,216-point fine k- and q-mesh) and 81 min (384 k-points, 48-point q-mesh, 10,368-point fine k- and q-mesh) on 60 vCPUs (Intel Xeon).", "Together these used 124 vCPU-hours."]}}